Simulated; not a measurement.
{"material": "amorphous Ca₀.₇Si₀.₃O₁.₃ on 4H-SiC", "family": "amorphous insulators on GaN and silicon carbide", "design": {"channel": "4H-SiC", "host": "Ca", "guest": "Si", "share": 0.3, "nitrogen": 0}, "what": "one periodic stack of amorphous Ca₀.₇Si₀.₃O₁.₃ and 4H-SiC(0001), with two interfaces", "formula": "Ca32C120H24O72Si134", "method": "Quenched from the melt with the learned potential PET-MAD, and partly relaxed in r²SCAN with the channel's inner planes held. The barriers use this stack's line-up, HSE06 edges for the channel, and dielectric-dependent PBE0 edges for the vibrating glass. The channel is two mirrored halves, whose backs are capped with hydrogen and face each other across a gap.", "check_against_measurements": {"summary": "Barriers for holes were compared with 18 photoemission values from three groups, mostly of simple oxides on GaN. A change of insulator within one group's values was 0.63 eV off, against 1.03 eV for predicting no change, but among the metal oxides alone it was hardly better than predicting no change. Barriers for electrons failed the same check (1.6 eV off, no better than no change), and oxynitrides, the interface's own dipole and the other properties are unchecked.", "properties": {"barrier for holes": {"bar": "missed, with an error in a change of 0.63 eV, where 0.5 was allowed and predicting no change gives 1.03", "least_change_taken_as_resolved": "0.65 eV"}}, "failed": {"barrier for electrons": "an error in a change of 1.63 eV, against a bar of 0.50 and 1.60 for predicting no change"}}, "known_limit": "Against 12 measured cases on GaN and SiC, ten of this method's conduction edges were within about 0.8 eV, as often high as low. MgO's was about 3 eV too low, and that of an oxide of Al and Ti 1.5 eV too high. So a change in the barrier for electrons between insulators was no better than predicting none.", "caveats": ["By our own rule, a cell is partly crystallised if its cations' strongest Bragg peak is over half a perfect crystal's. Glassy ones have 0.15 to 0.4 of it, and some lie between.", "The hybrid's gaps of these glasses can miss those of real films by about 2 eV either way. Silica's is 9.9 eV against a measured 8.9 (Afanas'ev and Stesmans, 2000), and MgO's barriers on GaN are 2.3 eV for holes and 0.1 for electrons, against a measured 1.2 and 2.8 (Supardan and colleagues, 2019)."], "quench_ps": 13.8, "partly_crystallised": false, "strongest_bragg_peak_of_the_cations": 0.179, "barriers_ev": {"electrons": 0.295, "holes": 2.901}, "r2scan_gap_at_one_k_point_ev": 1.806, "largest_force_left_ev_angstrom": 0.041, "structure_from_learned_potential": {"lattice_angstrom": [[9.228, 5.328, 0.0], [-9.228, 5.328, 0.0], [0.0, 0.0, 47.63]], "sites_fractional": [["Si", 0.9964, 0.496, 0.5751], ["Si", 0.1674, 0.8336, 0.5741], ["Si", 0.9976, 0.003, 0.5749], ["Si", 0.1671, 0.3366, 0.5776], ["Si", 0.3342, 0.6699, 0.5758], ["Si", 0.3342, 0.1691, 0.576], ["Si", 0.4978, 0.5033, 0.5765], ["Si", 0.668, 0.8332, 0.5746], ["Si", 0.5061, 0.0018, 0.5757], ["Si", 0.6649, 0.3393, 0.5754], ["Si", 0.8401, 0.6703, 0.5759], ["Si", 0.8303, 0.1664, 0.5766], ["C", 0.1652, 0.6659, 0.5623], ["C", 0.3368, 0.0012, 0.5634], ["C", 0.1676, 0.1694, 0.563], ["C", 0.3318, 0.5022, 0.5626], ["C", 0.501, 0.8349, 0.562], ["C", 0.4975, 0.3355, 0.5623], ["C", 0.6701, 0.6662, 0.5629], ["C", 0.8318, 0.0026, 0.5618], ["C", 0.6673, 0.1706, 0.5627], ["C", 0.8339, 0.5027, 0.562], ["C", 0.002, 0.8367, 0.562], ["C", 0.9985, 0.3303, 0.563], ["Si", 0.1663, 0.6662, 0.5226], ["Si", 0.3343, 0.0004, 0.5228], ["Si", 0.1671, 0.1679, 0.5231], ["Si", 0.3327, 0.5, 0.523], ["Si", 0.5, 0.8336, 0.5225], ["Si", 0.4992, 0.3339, 0.5228], ["Si", 0.6674, 0.666, 0.5229], ["Si", 0.8331, 0.0011, 0.5225], ["Si", 0.667, 0.1672, 0.5228], ["Si", 0.8332, 0.5007, 0.5225], ["Si", 0.9999, 0.8335, 0.5223], ["Si", 0.9997, 0.3321, 0.523], ["C", 0.1667, 0.5, 0.5094], ["C", 0.3333, 0.8333, 0.5094], ["C", 0.1667, 1.0, 0.5094], ["C", 0.3333, 0.3333, 0.5094], ["C", 0.5, 0.6667, 0.5094], ["C", 0.5, 0.1667, 0.5094], ["C", 0.6667, 0.5, 0.5094], ["C", 0.8333, 0.8333, 0.5094], ["C", 0.6667, 1.0, 0.5094], ["C", 0.8333, 0.3333, 0.5094], ["C", 0.0, 0.6667, 0.5094], ["C", 0.0, 0.1667, 0.5094], ["Si", 0.1667, 0.5, 0.4696], ["Si", 0.3333, 0.8333, 0.4696], ["Si", 0.1667, 1.0, 0.4696], ["Si", 0.3333, 0.3333, 0.4696], ["Si", 0.5, 0.6667, 0.4696], ["Si", 0.5, 0.1667, 0.4696], ["Si", 0.6667, 0.5, 0.4696], ["Si", 0.8333, 0.8333, 0.4696], ["Si", 0.6667, 1.0, 0.4696], ["Si", 0.8333, 0.3333, 0.4696], ["Si", 0.0, 0.6667, 0.4696], ["Si", 0.0, 0.1667, 0.4696], ["C", 0.1667, 0.6667, 0.4564], ["C", 0.3333, 0.0, 0.4564], ["C", 0.1667, 0.1667, 0.4564], ["C", 0.3333, 0.5, 0.4564], ["C", 0.5, 0.8333, 0.4564], ["C", 0.5, 0.3333, 0.4564], ["C", 0.6667, 0.6667, 0.4564], ["C", 0.8333, 0.0, 0.4564], ["C", 0.6667, 0.1667, 0.4564], ["C", 0.8333, 0.5, 0.4564], ["C", 0.0, 0.8333, 0.4564], ["C", 0.0, 0.3333, 0.4564], ["Si", 0.1667, 0.6667, 0.4168], ["Si", 0.3333, 0.0, 0.4168], ["Si", 0.1667, 0.1667, 0.4168], ["Si", 0.3333, 0.5, 0.4168], ["Si", 0.5, 0.8333, 0.4168], ["Si", 0.5, 0.3333, 0.4168], ["Si", 0.6667, 0.6667, 0.4168], ["Si", 0.8333, 0.0, 0.4168], ["Si", 0.6667, 0.1667, 0.4168], ["Si", 0.8333, 0.5, 0.4168], ["Si", 0.0, 0.8333, 0.4168], ["Si", 0.0, 0.3333, 0.4168], ["C", 1.0, 0.5, 0.4037], ["C", 0.1667, 0.8333, 0.4037], ["C", 0.0, 0.0, 0.4037], ["C", 0.1667, 0.3333, 0.4037], ["C", 0.3333, 0.6667, 0.4037], ["C", 0.3333, 0.1667, 0.4037], ["C", 0.5, 0.5, 0.4037], ["C", 0.6667, 0.8333, 0.4037], ["C", 0.5, 1.0, 0.4037], ["C", 0.6667, 0.3333, 0.4037], ["C", 0.8333, 0.6667, 0.4037], ["C", 0.8333, 0.1667, 0.4037], ["Si", 1.0, 0.5, 0.3639], ["Si", 0.1667, 0.8333, 0.3639], ["Si", 0.0, 0.0, 0.3639], ["Si", 0.1667, 0.3333, 0.3639], ["Si", 0.3333, 0.6667, 0.3639], ["Si", 0.3333, 0.1667, 0.3639], ["Si", 0.5, 0.5, 0.3639], ["Si", 0.6667, 0.8333, 0.3639], ["Si", 0.5, 1.0, 0.3639], ["Si", 0.6667, 0.3333, 0.3639], ["Si", 0.8333, 0.6667, 0.3639], ["Si", 0.8333, 0.1667, 0.3639], ["C", 0.1667, 0.6667, 0.3507], ["C", 0.3333, 0.0, 0.3507], ["C", 0.1667, 0.1667, 0.3507], ["C", 0.3333, 0.5, 0.3507], ["C", 0.5, 0.8333, 0.3507], ["C", 0.5, 0.3333, 0.3507], ["C", 0.6667, 0.6667, 0.3507], ["C", 0.8333, 0.0, 0.3507], ["C", 0.6667, 0.1667, 0.3507], ["C", 0.8333, 0.5, 0.3507], ["C", 0.0, 0.8333, 0.3507], ["C", 0.0, 0.3333, 0.3507], ["H", 0.1667, 0.6667, 0.3282], ["H", 0.3333, 0.0, 0.3282], ["H", 0.1667, 0.1667, 0.3282], ["H", 0.3333, 0.5, 0.3282], ["H", 0.5, 0.8333, 0.3282], ["H", 0.5, 0.3333, 0.3282], ["H", 0.6667, 0.6667, 0.3282], ["H", 0.8333, 0.0, 0.3282], ["H", 0.6667, 0.1667, 0.3282], ["H", 0.8333, 0.5, 0.3282], ["H", 0.0, 0.8333, 0.3282], ["H", 0.0, 0.3333, 0.3282], ["Si", 0.9991, 0.5016, 0.0006], ["Si", 0.1656, 0.8326, 0.9986], ["Si", 0.0031, 0.9978, 0.9993], ["Si", 0.1651, 0.3342, 0.9986], ["Si", 0.3323, 0.6676, 0.9979], ["Si", 0.3318, 0.1669, 0.008], ["Si", 0.4984, 0.5034, 0.9981], ["Si", 0.6662, 0.8389, 0.9985], ["Si", 0.5013, 0.0037, 0.9976], ["Si", 0.6699, 0.3358, 0.0027], ["Si", 0.8333, 0.6685, 0.9989], ["Si", 0.8339, 0.1707, 0.0003], ["C", 0.166, 0.6673, 0.0126], ["C", 0.3336, 0.0003, 0.0128], ["C", 0.166, 0.1686, 0.0136], ["C", 0.3319, 0.5002, 0.0123], ["C", 0.4981, 0.8364, 0.0122], ["C", 0.5005, 0.3357, 0.0128], ["C", 0.6654, 0.669, 0.0122], ["C", 0.8367, 0.0042, 0.0121], ["C", 0.6663, 0.1665, 0.0136], ["C", 0.8339, 0.503, 0.0142], ["C", 0.0007, 0.8327, 0.0133], ["C", 0.0002, 0.3349, 0.0133], ["Si", 0.1663, 0.6665, 0.0523], ["Si", 0.3333, 0.9988, 0.0533], ["Si", 0.1657, 0.167, 0.0536], ["Si", 0.3333, 0.501, 0.0521], ["Si", 0.4997, 0.8337, 0.0519], ["Si", 0.5007, 0.3349, 0.0536], ["Si", 0.6662, 0.6676, 0.052], ["Si", 0.8336, 0.0004, 0.0523], ["Si", 0.6669, 0.1657, 0.0531], ["Si", 0.8343, 0.5012, 0.0533], ["Si", 0.9996, 0.8326, 0.0525], ["Si", 0.0002, 0.3339, 0.0528], ["C", 0.1667, 0.5, 0.066], ["C", 0.3333, 0.8333, 0.066], ["C", 0.1667, 1.0, 0.066], ["C", 0.3333, 0.3333, 0.066], ["C", 0.5, 0.6667, 0.066], ["C", 0.5, 0.1667, 0.066], ["C", 0.6667, 0.5, 0.066], ["C", 0.8333, 0.8333, 0.066], ["C", 0.6667, 1.0, 0.066], ["C", 0.8333, 0.3333, 0.066], ["C", 0.0, 0.6667, 0.066], ["C", 0.0, 0.1667, 0.066], ["Si", 0.1667, 0.5, 0.1057], ["Si", 0.3333, 0.8333, 0.1057], ["Si", 0.1667, 1.0, 0.1057], ["Si", 0.3333, 0.3333, 0.1057], ["Si", 0.5, 0.6667, 0.1057], ["Si", 0.5, 0.1667, 0.1057], ["Si", 0.6667, 0.5, 0.1057], ["Si", 0.8333, 0.8333, 0.1057], ["Si", 0.6667, 1.0, 0.1057], ["Si", 0.8333, 0.3333, 0.1057], ["Si", 0.0, 0.6667, 0.1057], ["Si", 0.0, 0.1667, 0.1057], ["C", 0.1667, 0.6667, 0.119], ["C", 0.3333, 0.0, 0.119], ["C", 0.1667, 0.1667, 0.119], ["C", 0.3333, 0.5, 0.119], ["C", 0.5, 0.8333, 0.119], ["C", 0.5, 0.3333, 0.119], ["C", 0.6667, 0.6667, 0.119], ["C", 0.8333, 0.0, 0.119], ["C", 0.6667, 0.1667, 0.119], ["C", 0.8333, 0.5, 0.119], ["C", 0.0, 0.8333, 0.119], ["C", 0.0, 0.3333, 0.119], ["Si", 0.1667, 0.6667, 0.1586], ["Si", 0.3333, 0.0, 0.1586], ["Si", 0.1667, 0.1667, 0.1586], ["Si", 0.3333, 0.5, 0.1586], ["Si", 0.5, 0.8333, 0.1586], ["Si", 0.5, 0.3333, 0.1586], ["Si", 0.6667, 0.6667, 0.1586], ["Si", 0.8333, 0.0, 0.1586], ["Si", 0.6667, 0.1667, 0.1586], ["Si", 0.8333, 0.5, 0.1586], ["Si", 0.0, 0.8333, 0.1586], ["Si", 0.0, 0.3333, 0.1586], ["C", 1.0, 0.5, 0.1717], ["C", 0.1667, 0.8333, 0.1717], ["C", 0.0, 0.0, 0.1717], ["C", 0.1667, 0.3333, 0.1717], ["C", 0.3333, 0.6667, 0.1717], ["C", 0.3333, 0.1667, 0.1717], ["C", 0.5, 0.5, 0.1717], ["C", 0.6667, 0.8333, 0.1717], ["C", 0.5, 1.0, 0.1717], ["C", 0.6667, 0.3333, 0.1717], ["C", 0.8333, 0.6667, 0.1717], ["C", 0.8333, 0.1667, 0.1717], ["Si", 1.0, 0.5, 0.2115], ["Si", 0.1667, 0.8333, 0.2115], ["Si", 0.0, 0.0, 0.2115], ["Si", 0.1667, 0.3333, 0.2115], ["Si", 0.3333, 0.6667, 0.2115], ["Si", 0.3333, 0.1667, 0.2115], ["Si", 0.5, 0.5, 0.2115], ["Si", 0.6667, 0.8333, 0.2115], ["Si", 0.5, 1.0, 0.2115], ["Si", 0.6667, 0.3333, 0.2115], ["Si", 0.8333, 0.6667, 0.2115], ["Si", 0.8333, 0.1667, 0.2115], ["C", 0.1667, 0.6667, 0.2247], ["C", 0.3333, 0.0, 0.2247], ["C", 0.1667, 0.1667, 0.2247], ["C", 0.3333, 0.5, 0.2247], ["C", 0.5, 0.8333, 0.2247], ["C", 0.5, 0.3333, 0.2247], ["C", 0.6667, 0.6667, 0.2247], ["C", 0.8333, 0.0, 0.2247], ["C", 0.6667, 0.1667, 0.2247], ["C", 0.8333, 0.5, 0.2247], ["C", 0.0, 0.8333, 0.2247], ["C", 0.0, 0.3333, 0.2247], ["H", 0.1667, 0.6667, 0.2472], ["H", 0.3333, 0.0, 0.2472], ["H", 0.1667, 0.1667, 0.2472], ["H", 0.3333, 0.5, 0.2472], ["H", 0.5, 0.8333, 0.2472], ["H", 0.5, 0.3333, 0.2472], ["H", 0.6667, 0.6667, 0.2472], ["H", 0.8333, 0.0, 0.2472], ["H", 0.6667, 0.1667, 0.2472], ["H", 0.8333, 0.5, 0.2472], ["H", 0.0, 0.8333, 0.2472], ["H", 0.0, 0.3333, 0.2472], ["O", 0.4941, 0.7257, 0.9116], ["Ca", 0.0631, 0.7774, 0.693], ["Ca", 0.3811, 0.1457, 0.7658], ["Ca", 0.8222, 0.4341, 0.6419], ["O", 0.0332, 0.6428, 0.6522], ["O", 0.6455, 0.6548, 0.7147], ["O", 0.533, 0.2478, 0.802], ["O", 0.6435, 0.1855, 0.6544], ["O", 0.3416, 0.6202, 0.6773], ["O", 0.4972, 0.5351, 0.8768], ["Ca", 0.821, 0.8637, 0.6408], ["Ca", 0.6703, 0.6848, 0.9389], ["Si", 0.4379, 0.6334, 0.7902], ["O", 0.8645, 0.1268, 0.8948], ["O", 0.5769, 0.7999, 0.7926], ["O", 0.9657, 0.344, 0.7686], ["O", 0.8374, 0.052, 0.7559], ["O", 0.6693, 0.9589, 0.6556], ["O", 0.6684, 0.8306, 0.6081], ["Ca", 0.8154, 0.9675, 0.8027], ["O", 0.1775, 0.8529, 0.8983], ["O", 0.5187, 0.0529, 0.9047], ["O", 0.2939, 0.643, 0.8003], ["O", 0.7833, 0.3652, 0.827], ["O", 0.8364, 0.6679, 0.9652], ["Ca", 0.443, 0.8456, 0.8302], ["O", 0.4343, 0.1424, 0.7182], ["O", 0.2472, 0.8813, 0.8441], ["O", 0.2023, 0.1688, 0.783], ["O", 0.3259, 0.6632, 0.9641], ["O", 0.8087, 0.1566, 0.6122], ["Ca", 0.9257, 0.4756, 0.7319], ["Si", 0.8288, 0.3456, 0.9528], ["O", 0.495, 0.4935, 0.9643], ["O", 0.3261, 0.1728, 0.6679], ["Si", 0.3816, 0.2323, 0.6995], ["O", 0.5005, 0.0198, 0.9637], ["O", 0.3041, 0.2714, 0.8563], ["Ca", 0.983, 0.1311, 0.9367], ["O", 0.165, 0.8324, 0.6095], ["O", 0.7843, 0.3365, 0.9212], ["O", 0.5235, 0.0064, 0.6114], ["O", 0.0076, 0.6462, 0.7664], ["Si", 0.1148, 0.7894, 0.8671], ["O", 0.8203, 0.5466, 0.6982], ["Si", 0.3256, 0.7416, 0.6959], ["Ca", 0.3458, 0.9991, 0.6402], ["Ca", 0.7431, 0.2389, 0.8782], ["O", 0.1721, 0.6513, 0.7141], ["O", 0.4136, 0.6033, 0.7566], ["Ca", 0.0711, 0.1042, 0.7452], ["O", 0.3384, 0.6632, 0.8643], ["O", 0.9833, 0.0744, 0.8352], ["O", 0.3216, 0.8673, 0.6778], ["O", 0.2165, 0.9048, 0.7757], ["O", 0.1102, 0.4197, 0.8422], ["O", 0.9422, 0.8535, 0.785], ["Ca", 0.2727, 0.7361, 0.7576], ["Si", 0.6673, 0.075, 0.6335], ["Ca", 0.641, 0.8122, 0.7436], ["O", 0.2677, 0.2625, 0.717], ["Ca", 0.6648, 0.9792, 0.9254], ["Ca", 0.1651, 0.5301, 0.6367], ["O", 0.6624, 0.3525, 0.609], ["Si", 0.8175, 0.1943, 0.7605], ["Si", 0.0258, 0.7575, 0.6309], ["O", 0.1644, 0.3395, 0.6122], ["O", 0.3358, 0.6791, 0.6099], ["Si", 0.167, 0.5344, 0.8682], ["O", 0.1795, 0.8387, 0.9651], ["O", 0.8311, 0.1948, 0.9644], ["Ca", 0.6041, 0.4494, 0.8299], ["Ca", 0.0136, 0.5039, 0.8074], ["O", 0.6847, 0.3378, 0.9683], ["Ca", 0.1509, 0.1524, 0.6358], ["Ca", 0.3109, 0.4831, 0.9358], ["Ca", 0.3968, 0.0728, 0.8703], ["O", 0.8749, 0.6864, 0.6117], ["O", 0.6706, 0.8563, 0.965], ["Ca", 0.3924, 0.5091, 0.7152], ["O", 0.0726, 0.6165, 0.8648], ["O", 0.9855, 0.4836, 0.6087], ["Ca", 0.5071, 0.6928, 0.6389], ["O", 0.8496, 0.8769, 0.9168], ["O", 0.3607, 0.3029, 0.9121], ["Si", 0.0438, 0.8165, 0.7648], ["O", 0.9857, 0.0, 0.6086], ["O", 0.6787, 0.6165, 0.66], ["O", 0.1504, 0.317, 0.965], ["O", 0.1588, 0.4505, 0.8967], ["Ca", 0.3348, 0.8349, 0.9336], ["O", 0.4586, 0.8257, 0.7191], ["O", 0.335, 0.1667, 0.6106], ["Ca", 0.5062, 0.3598, 0.6382], ["Ca", 0.5802, 0.0671, 0.6985], ["Si", 0.6543, 0.2126, 0.8142], ["Ca", 0.2253, 0.3279, 0.8138], ["Ca", 0.8465, 0.9091, 0.8719], ["O", 0.0248, 0.0023, 0.9661], ["Ca", 0.012, 0.8284, 0.9357], ["O", 0.0399, 0.8767, 0.7333], ["O", 0.491, 0.5105, 0.6104], ["O", 0.5569, 0.3264, 0.8745], ["Si", 0.4908, 0.687, 0.8787], ["Si", 0.4236, 0.357, 0.8811], ["O", 0.9746, 0.4808, 0.9659], ["Ca", 0.1172, 0.9768, 0.8181], ["O", 0.9796, 0.8045, 0.8567], ["O", 0.6112, 0.8084, 0.8587], ["O", 0.0425, 0.8853, 0.6525], ["O", 0.7485, 0.2236, 0.7329], ["Ca", 0.5232, 0.2256, 0.9319], ["O", 0.4589, 0.5154, 0.8076], ["O", 0.5867, 0.0916, 0.8391], ["Ca", 0.0717, 0.2318, 0.8708], ["O", 0.5237, 0.3993, 0.6925], ["O", 0.7125, 0.1436, 0.7894], ["Si", 0.6798, 0.5635, 0.692]]}, "structure_after_r2scan": {"lattice_angstrom": [[9.228, 5.328, 0.0], [-9.228, 5.328, 0.0], [0.0, 0.0, 47.63]], "sites_fractional": [["Si", 0.9958, 0.4942, 0.5746], ["Si", 0.1657, 0.8307, 0.5739], ["Si", 0.9964, 0.0002, 0.5749], ["Si", 0.1663, 0.334, 0.5772], ["Si", 0.3332, 0.6678, 0.5755], ["Si", 0.3333, 0.1661, 0.5758], ["Si", 0.4971, 0.5007, 0.5762], ["Si", 0.667, 0.831, 0.5743], ["Si", 0.5051, 0.9992, 0.5753], ["Si", 0.6644, 0.3366, 0.575], ["Si", 0.8389, 0.6678, 0.5754], ["Si", 0.8295, 0.1643, 0.5763], ["C", 0.1645, 0.6642, 0.5621], ["C", 0.3355, 0.9984, 0.5634], ["C", 0.1666, 0.1669, 0.563], ["C", 0.3313, 0.5003, 0.5625], ["C", 0.5003, 0.8328, 0.5618], ["C", 0.497, 0.3334, 0.5622], ["C", 0.6692, 0.6644, 0.5627], ["C", 0.8312, 0.0007, 0.5618], ["C", 0.6665, 0.1683, 0.5626], ["C", 0.8331, 0.5005, 0.5618], ["C", 0.0012, 0.8348, 0.5619], ["C", 0.9979, 0.3284, 0.5628], ["Si", 0.1662, 0.6658, 0.5225], ["Si", 0.3341, 0.9997, 0.5228], ["Si", 0.1669, 0.1674, 0.523], ["Si", 0.3326, 0.4996, 0.5229], ["Si", 0.4999, 0.8332, 0.5224], ["Si", 0.4991, 0.3335, 0.5227], ["Si", 0.6673, 0.6657, 0.5228], ["Si", 0.833, 0.0008, 0.5225], ["Si", 0.6668, 0.1668, 0.5227], ["Si", 0.833, 0.5004, 0.5224], ["Si", 0.9998, 0.8333, 0.5223], ["Si", 0.9995, 0.3317, 0.5229], ["C", 0.1667, 0.5, 0.5094], ["C", 0.3333, 0.8333, 0.5094], ["C", 0.1667, 1.0, 0.5094], ["C", 0.3333, 0.3333, 0.5094], ["C", 0.5, 0.6667, 0.5094], ["C", 0.5, 0.1667, 0.5094], ["C", 0.6667, 0.5, 0.5094], ["C", 0.8333, 0.8333, 0.5094], ["C", 0.6667, 1.0, 0.5094], ["C", 0.8333, 0.3333, 0.5094], ["C", 0.0, 0.6667, 0.5094], ["C", 0.0, 0.1667, 0.5094], ["Si", 0.1667, 0.5, 0.4696], ["Si", 0.3333, 0.8333, 0.4696], ["Si", 0.1667, 1.0, 0.4696], ["Si", 0.3333, 0.3333, 0.4696], ["Si", 0.5, 0.6667, 0.4696], ["Si", 0.5, 0.1667, 0.4696], ["Si", 0.6667, 0.5, 0.4696], ["Si", 0.8333, 0.8333, 0.4696], ["Si", 0.6667, 1.0, 0.4696], ["Si", 0.8333, 0.3333, 0.4696], ["Si", 0.0, 0.6667, 0.4696], ["Si", 0.0, 0.1667, 0.4696], ["C", 0.1667, 0.6667, 0.4564], ["C", 0.3333, 0.0, 0.4564], ["C", 0.1667, 0.1667, 0.4564], ["C", 0.3333, 0.5, 0.4564], ["C", 0.5, 0.8333, 0.4564], ["C", 0.5, 0.3333, 0.4564], ["C", 0.6667, 0.6667, 0.4564], ["C", 0.8333, 0.0, 0.4564], ["C", 0.6667, 0.1667, 0.4564], ["C", 0.8333, 0.5, 0.4564], ["C", 0.0, 0.8333, 0.4564], ["C", 0.0, 0.3333, 0.4564], ["Si", 0.1667, 0.6667, 0.4168], ["Si", 0.3333, 0.0, 0.4168], ["Si", 0.1667, 0.1667, 0.4168], ["Si", 0.3333, 0.5, 0.4168], ["Si", 0.5, 0.8333, 0.4168], ["Si", 0.5, 0.3333, 0.4168], ["Si", 0.6667, 0.6667, 0.4168], ["Si", 0.8333, 0.0, 0.4168], ["Si", 0.6667, 0.1667, 0.4168], ["Si", 0.8333, 0.5, 0.4168], ["Si", 0.0, 0.8333, 0.4168], ["Si", 0.0, 0.3333, 0.4168], ["C", 1.0, 0.5, 0.4037], ["C", 0.1667, 0.8333, 0.4037], ["C", 0.0, 0.0, 0.4037], ["C", 0.1667, 0.3333, 0.4037], ["C", 0.3333, 0.6667, 0.4037], ["C", 0.3333, 0.1667, 0.4037], ["C", 0.5, 0.5, 0.4037], ["C", 0.6667, 0.8333, 0.4037], ["C", 0.5, 1.0, 0.4037], ["C", 0.6667, 0.3333, 0.4037], ["C", 0.8333, 0.6667, 0.4037], ["C", 0.8333, 0.1667, 0.4037], ["Si", 1.0, 0.5, 0.3639], ["Si", 0.1667, 0.8333, 0.3639], ["Si", 0.0, 0.0, 0.3639], ["Si", 0.1667, 0.3333, 0.3639], ["Si", 0.3333, 0.6667, 0.3639], ["Si", 0.3333, 0.1667, 0.3639], ["Si", 0.5, 0.5, 0.3639], ["Si", 0.6667, 0.8333, 0.3639], ["Si", 0.5, 1.0, 0.3639], ["Si", 0.6667, 0.3333, 0.3639], ["Si", 0.8333, 0.6667, 0.3639], ["Si", 0.8333, 0.1667, 0.3639], ["C", 0.1667, 0.6667, 0.3507], ["C", 0.3333, 0.0, 0.3507], ["C", 0.1667, 0.1667, 0.3507], ["C", 0.3333, 0.5, 0.3507], ["C", 0.5, 0.8333, 0.3507], ["C", 0.5, 0.3333, 0.3507], ["C", 0.6667, 0.6667, 0.3507], ["C", 0.8333, 0.0, 0.3507], ["C", 0.6667, 0.1667, 0.3507], ["C", 0.8333, 0.5, 0.3507], ["C", 0.0, 0.8333, 0.3507], ["C", 0.0, 0.3333, 0.3507], ["H", 0.1667, 0.6667, 0.3282], ["H", 0.3333, 0.0, 0.3282], ["H", 0.1667, 0.1667, 0.3282], ["H", 0.3333, 0.5, 0.3282], ["H", 0.5, 0.8333, 0.3282], ["H", 0.5, 0.3333, 0.3282], ["H", 0.6667, 0.6667, 0.3282], ["H", 0.8333, 0.0, 0.3282], ["H", 0.6667, 0.1667, 0.3282], ["H", 0.8333, 0.5, 0.3282], ["H", 0.0, 0.8333, 0.3282], ["H", 0.0, 0.3333, 0.3282], ["Si", 0.9997, 0.5003, 0.0006], ["Si", 0.1665, 0.8329, 0.9989], ["Si", 0.0014, 0.9978, 0.9985], ["Si", 0.1662, 0.3344, 0.9993], ["Si", 0.3331, 0.6662, 0.9979], ["Si", 0.332, 0.1656, 0.0078], ["Si", 0.4977, 0.4994, 0.9989], ["Si", 0.6654, 0.8351, 0.9977], ["Si", 0.5006, 0.0037, 0.9984], ["Si", 0.6704, 0.3348, 0.0024], ["Si", 0.8353, 0.6671, 0.9993], ["Si", 0.8338, 0.1693, 0.0009], ["C", 0.1667, 0.6665, 0.0123], ["C", 0.3331, 0.9993, 0.0134], ["C", 0.1657, 0.167, 0.0132], ["C", 0.3328, 0.5, 0.0127], ["C", 0.4991, 0.8353, 0.0118], ["C", 0.5012, 0.3335, 0.0131], ["C", 0.6662, 0.6671, 0.012], ["C", 0.8348, 0.0017, 0.0117], ["C", 0.6667, 0.1663, 0.0137], ["C", 0.8345, 0.5015, 0.0142], ["C", 0.0012, 0.8338, 0.013], ["C", 0.0007, 0.3341, 0.0135], ["Si", 0.1663, 0.6662, 0.0522], ["Si", 0.333, 0.9988, 0.0535], ["Si", 0.1657, 0.1664, 0.0535], ["Si", 0.3333, 0.5009, 0.0522], ["Si", 0.5, 0.8335, 0.0518], ["Si", 0.5007, 0.334, 0.0537], ["Si", 0.6663, 0.6673, 0.0519], ["Si", 0.8331, 0.9997, 0.0521], ["Si", 0.6669, 0.1657, 0.0531], ["Si", 0.8342, 0.5008, 0.0532], ["Si", 0.9997, 0.833, 0.0524], ["Si", 0.0004, 0.3339, 0.0529], ["C", 0.1667, 0.5, 0.066], ["C", 0.3333, 0.8333, 0.066], ["C", 0.1667, 1.0, 0.066], ["C", 0.3333, 0.3333, 0.066], ["C", 0.5, 0.6667, 0.066], ["C", 0.5, 0.1667, 0.066], ["C", 0.6667, 0.5, 0.066], ["C", 0.8333, 0.8333, 0.066], ["C", 0.6667, 1.0, 0.066], ["C", 0.8333, 0.3333, 0.066], ["C", 0.0, 0.6667, 0.066], ["C", 0.0, 0.1667, 0.066], ["Si", 0.1667, 0.5, 0.1057], ["Si", 0.3333, 0.8333, 0.1057], ["Si", 0.1667, 1.0, 0.1057], ["Si", 0.3333, 0.3333, 0.1057], ["Si", 0.5, 0.6667, 0.1057], ["Si", 0.5, 0.1667, 0.1057], ["Si", 0.6667, 0.5, 0.1057], ["Si", 0.8333, 0.8333, 0.1057], ["Si", 0.6667, 1.0, 0.1057], ["Si", 0.8333, 0.3333, 0.1057], ["Si", 0.0, 0.6667, 0.1057], ["Si", 0.0, 0.1667, 0.1057], ["C", 0.1667, 0.6667, 0.119], ["C", 0.3333, 0.0, 0.119], ["C", 0.1667, 0.1667, 0.119], ["C", 0.3333, 0.5, 0.119], ["C", 0.5, 0.8333, 0.119], ["C", 0.5, 0.3333, 0.119], ["C", 0.6667, 0.6667, 0.119], ["C", 0.8333, 0.0, 0.119], ["C", 0.6667, 0.1667, 0.119], ["C", 0.8333, 0.5, 0.119], ["C", 0.0, 0.8333, 0.119], ["C", 0.0, 0.3333, 0.119], ["Si", 0.1667, 0.6667, 0.1586], ["Si", 0.3333, 0.0, 0.1586], ["Si", 0.1667, 0.1667, 0.1586], ["Si", 0.3333, 0.5, 0.1586], ["Si", 0.5, 0.8333, 0.1586], ["Si", 0.5, 0.3333, 0.1586], ["Si", 0.6667, 0.6667, 0.1586], ["Si", 0.8333, 0.0, 0.1586], ["Si", 0.6667, 0.1667, 0.1586], ["Si", 0.8333, 0.5, 0.1586], ["Si", 0.0, 0.8333, 0.1586], ["Si", 0.0, 0.3333, 0.1586], ["C", 1.0, 0.5, 0.1717], ["C", 0.1667, 0.8333, 0.1717], ["C", 0.0, 0.0, 0.1717], ["C", 0.1667, 0.3333, 0.1717], ["C", 0.3333, 0.6667, 0.1717], ["C", 0.3333, 0.1667, 0.1717], ["C", 0.5, 0.5, 0.1717], ["C", 0.6667, 0.8333, 0.1717], ["C", 0.5, 1.0, 0.1717], ["C", 0.6667, 0.3333, 0.1717], ["C", 0.8333, 0.6667, 0.1717], ["C", 0.8333, 0.1667, 0.1717], ["Si", 1.0, 0.5, 0.2115], ["Si", 0.1667, 0.8333, 0.2115], ["Si", 0.0, 0.0, 0.2115], ["Si", 0.1667, 0.3333, 0.2115], ["Si", 0.3333, 0.6667, 0.2115], ["Si", 0.3333, 0.1667, 0.2115], ["Si", 0.5, 0.5, 0.2115], ["Si", 0.6667, 0.8333, 0.2115], ["Si", 0.5, 1.0, 0.2115], ["Si", 0.6667, 0.3333, 0.2115], ["Si", 0.8333, 0.6667, 0.2115], ["Si", 0.8333, 0.1667, 0.2115], ["C", 0.1667, 0.6667, 0.2247], ["C", 0.3333, 0.0, 0.2247], ["C", 0.1667, 0.1667, 0.2247], ["C", 0.3333, 0.5, 0.2247], ["C", 0.5, 0.8333, 0.2247], ["C", 0.5, 0.3333, 0.2247], ["C", 0.6667, 0.6667, 0.2247], ["C", 0.8333, 0.0, 0.2247], ["C", 0.6667, 0.1667, 0.2247], ["C", 0.8333, 0.5, 0.2247], ["C", 0.0, 0.8333, 0.2247], ["C", 0.0, 0.3333, 0.2247], ["H", 0.1667, 0.6667, 0.2472], ["H", 0.3333, 0.0, 0.2472], ["H", 0.1667, 0.1667, 0.2472], ["H", 0.3333, 0.5, 0.2472], ["H", 0.5, 0.8333, 0.2472], ["H", 0.5, 0.3333, 0.2472], ["H", 0.6667, 0.6667, 0.2472], ["H", 0.8333, 0.0, 0.2472], ["H", 0.6667, 0.1667, 0.2472], ["H", 0.8333, 0.5, 0.2472], ["H", 0.0, 0.8333, 0.2472], ["H", 0.0, 0.3333, 0.2472], ["O", 0.4988, 0.6785, 0.9095], ["Ca", 0.0567, 0.7602, 0.6929], ["Ca", 0.3828, 0.1131, 0.7657], ["Ca", 0.8202, 0.4216, 0.6412], ["O", 0.0282, 0.6332, 0.652], ["O", 0.6424, 0.6426, 0.7138], ["O", 0.5331, 0.2124, 0.8021], ["O", 0.6414, 0.1773, 0.6543], ["O", 0.338, 0.6075, 0.676], ["O", 0.5046, 0.499, 0.8708], ["Ca", 0.8185, 0.8536, 0.6399], ["Ca", 0.6696, 0.6554, 0.9401], ["Si", 0.437, 0.6009, 0.7889], ["O", 0.8706, 0.1, 0.8942], ["O", 0.5753, 0.768, 0.792], ["O", 0.9659, 0.3173, 0.7677], ["O", 0.8423, 0.0258, 0.7555], ["O", 0.6682, 0.9529, 0.6554], ["O", 0.6664, 0.8275, 0.6079], ["Ca", 0.818, 0.9343, 0.8019], ["O", 0.1856, 0.8391, 0.8982], ["O", 0.5322, 0.0278, 0.9049], ["O", 0.292, 0.6062, 0.8], ["O", 0.7861, 0.3352, 0.8259], ["O", 0.8442, 0.6643, 0.9657], ["Ca", 0.4462, 0.8123, 0.8298], ["O", 0.4303, 0.1305, 0.7178], ["O", 0.2554, 0.8478, 0.8444], ["O", 0.2059, 0.1386, 0.7825], ["O", 0.329, 0.6598, 0.9639], ["O", 0.8076, 0.1541, 0.6122], ["Ca", 0.9166, 0.4502, 0.7314], ["Si", 0.8318, 0.343, 0.953], ["O", 0.4907, 0.4807, 0.9653], ["O", 0.3257, 0.1606, 0.667], ["Si", 0.3773, 0.219, 0.6986], ["O", 0.4946, 0.0214, 0.9647], ["O", 0.3036, 0.23, 0.8565], ["Ca", 0.9922, 0.1566, 0.9375], ["O", 0.1608, 0.8261, 0.6095], ["O", 0.7943, 0.3263, 0.9208], ["O", 0.5221, 0.0016, 0.6111], ["O", 0.0063, 0.6166, 0.7663], ["Si", 0.1233, 0.7621, 0.8677], ["O", 0.8148, 0.5294, 0.6988], ["Si", 0.3192, 0.7255, 0.6952], ["Ca", 0.3418, 0.9892, 0.6395], ["Ca", 0.7474, 0.2131, 0.879], ["O", 0.1656, 0.6304, 0.7131], ["O", 0.4107, 0.5802, 0.7552], ["Ca", 0.0762, 0.0818, 0.7447], ["O", 0.3416, 0.6243, 0.8632], ["O", 0.9887, 0.0447, 0.834], ["O", 0.3171, 0.8538, 0.6776], ["O", 0.2175, 0.8725, 0.7763], ["O", 0.1085, 0.3875, 0.8426], ["O", 0.9447, 0.8209, 0.7869], ["Ca", 0.2653, 0.7006, 0.7574], ["Si", 0.6656, 0.0682, 0.6331], ["Ca", 0.6333, 0.7949, 0.7427], ["O", 0.2579, 0.2464, 0.7147], ["Ca", 0.6733, 0.9298, 0.9199], ["Ca", 0.1636, 0.5233, 0.6359], ["O", 0.6617, 0.3473, 0.6087], ["Si", 0.8191, 0.166, 0.7601], ["Si", 0.0214, 0.7486, 0.6308], ["O", 0.1636, 0.3351, 0.6119], ["O", 0.3341, 0.6762, 0.6097], ["Si", 0.1699, 0.501, 0.8689], ["O", 0.1816, 0.8421, 0.9653], ["O", 0.8334, 0.1944, 0.9652], ["Ca", 0.6075, 0.4186, 0.8286], ["Ca", 0.0151, 0.4707, 0.8069], ["O", 0.6873, 0.3371, 0.9677], ["Ca", 0.1507, 0.1476, 0.6353], ["Ca", 0.3192, 0.4778, 0.9365], ["Ca", 0.4045, 0.04, 0.8705], ["O", 0.8721, 0.6826, 0.6114], ["O", 0.667, 0.8395, 0.9638], ["Ca", 0.3884, 0.4942, 0.7131], ["O", 0.0811, 0.5892, 0.8678], ["O", 0.9857, 0.4825, 0.6083], ["Ca", 0.5042, 0.685, 0.6378], ["O", 0.8326, 0.8303, 0.9136], ["O", 0.3785, 0.2883, 0.9117], ["Si", 0.0445, 0.7878, 0.7656], ["O", 0.9845, 0.9955, 0.6087], ["O", 0.6795, 0.6032, 0.6596], ["O", 0.1551, 0.3215, 0.9656], ["O", 0.161, 0.413, 0.8969], ["Ca", 0.3402, 0.8346, 0.9359], ["O", 0.4506, 0.8066, 0.7187], ["O", 0.3335, 0.161, 0.6103], ["Ca", 0.5048, 0.3527, 0.6374], ["Ca", 0.5732, 0.051, 0.6973], ["Si", 0.6568, 0.18, 0.8141], ["Ca", 0.2283, 0.2959, 0.8138], ["Ca", 0.852, 0.8716, 0.8698], ["O", 0.0148, 0.0043, 0.9648], ["Ca", 0.0125, 0.8274, 0.9363], ["O", 0.0421, 0.8533, 0.7347], ["O", 0.4902, 0.5055, 0.6101], ["O", 0.5611, 0.2913, 0.8727], ["Si", 0.496, 0.6475, 0.8764], ["Si", 0.4304, 0.3249, 0.8798], ["O", 0.977, 0.4794, 0.9657], ["Ca", 0.1256, 0.9477, 0.8186], ["O", 0.9893, 0.775, 0.8557], ["O", 0.6154, 0.777, 0.8575], ["O", 0.0383, 0.8752, 0.6528], ["O", 0.7473, 0.193, 0.7324], ["Ca", 0.5312, 0.2026, 0.9322], ["O", 0.4598, 0.4802, 0.8047], ["O", 0.5933, 0.0591, 0.8389], ["Ca", 0.0743, 0.1968, 0.8702], ["O", 0.5186, 0.3871, 0.692], ["O", 0.7138, 0.1125, 0.7887], ["Si", 0.6768, 0.5495, 0.6917]]}, "definitions": "The barrier for holes is the channel's valence edge less the insulator's, and that for electrons is the insulator's conduction edge less the channel's. By our own rule, the glass's valence edge passes over one filled level for every 20 anions, which in oxides usually puts it 0.2 to 0.7 eV under the highest, and with nitrogen can put it further. Its conduction edge passes over up to as many empty levels that are spread over fewer than ten atoms.", "run_times": ["r²SCAN and HSE06 on the channel's crystal (8 atoms): 8 s on 16 vCPUs (Intel Xeon).", "melt, quench and vibrations of the glass with PET-MAD, 6 runs (115 atoms): 1,193 to 2,113 s each on 4 vCPUs (Intel Xeon).", "r²SCAN relaxation of the glass in the DFT code, 6 runs (115 atoms): 186 to 749 s each on 16 vCPUs (AMD EPYC).", "levels of the glass in the DFT code, once with HSE06 and twice with dielectric-dependent PBE0, 6 runs (115 atoms): 310 to 515 s each on 16 vCPUs (AMD EPYC).", "melt and quench of the insulator on the channel with PET-MAD, 10 runs (286 atoms): 1,380 to 2,929 s each on 16 vCPUs (AMD EPYC).", "r²SCAN relaxation of the stack in the DFT code, 10 runs (382 atoms): 188 to 644 s each on 16 vCPUs (AMD EPYC, Intel Xeon)."]}